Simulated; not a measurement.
{"formula": "C10H9BrO3", "space_group": "P2_1", "property": "orbital make-up of the electronic states", "method": {"name": "r²SCAN+rVV10, with Löwdin's projections of the states", "program": "our DFT code", "known_error": "In our tests on 61 crystals, our DFT code and VASP agreed within 0.05 eV on a centre and 1 point on a share nine times in ten, but another choice of orbitals often changes a share by 10 to 60% of itself, and typically moves a centre by 0.1 eV, or by 0.3 for an early metal's d and 0.7 for a metal's p."}, "notes": ["Our DFT code projects the states on free atoms' orbitals, made orthogonal by Löwdin's method, and our own script averages over energy, so counts and shares are approximate.", "A shell's centre is the mean energy of the middle 80% of its filled states, over all its element's atoms, and its marks are the means around their 10% and 90% points. Its count includes its share of the bonds, so a formally empty shell has one too.", "What a shell has below the lowest energy that is counted, as in the 2s bands of N, O and F, is left out, so its count can be short.", "Energies are from the valence-band top, and states are counted down to −12 eV. A shell may have gaps between its marks, so its centre is a mean and needn't be a level. Weight in a distant band can pull a mark far out, and the centre too.", "The shares of the highest filled and the lowest empty state are means over any states that are degenerate with them. Those within 0.3 eV can differ, since a flatter band nearby can outweigh that state.", "The rest of the states lies in shells that aren't named, such as most elements' outer s, or in no orbital, as between the atoms.", "These states are calculated without spin–orbit coupling, which would split Br 4p.", "The remaining notes are on the crystal's structure and ground state.", "In a crystal of molecules, the gap in r²SCAN+rVV10 was typically 35 to 45% narrower than by G₀W₀ in our tests."], "structure": {"cell": {"a": 6.218, "b": 5.206, "c": 14.832, "beta": 93.74}, "sites": [["C", "2a", 0.0008, 0.0128, 0.4006], ["C", "2a", 0.0097, 0.5951, 0.1003], ["C", "2a", 0.1721, 0.6419, 0.2894], ["C", "2a", 0.1755, 0.4069, 0.1405], ["C", "2a", 0.2652, 0.6967, 0.3753], ["C", "2a", 0.266, 0.4594, 0.2349], ["C", "2a", 0.309, 0.5, 0.063], ["C", "2a", 0.4497, 0.5667, 0.4085], ["C", "2a", 0.4511, 0.3326, 0.269], ["C", "2a", 0.4583, 0.885, 0.6449], ["H", "2a", 0.0338, 0.6426, 0.5448], ["H", "2a", 0.0303, 0.1228, 0.3398], ["H", "2a", 0.027, 0.739, 0.2636], ["H", "2a", 0.136, 0.3832, 0.6137], ["H", "2a", 0.1202, 0.2083, 0.1319], ["H", "2a", 0.3153, 0.7846, 0.6192], ["H", "2a", 0.3344, 0.3614, 0.0101], ["H", "2a", 0.4525, 0.61, 0.0834], ["H", "2a", 0.4798, 0.1089, 0.5244], ["O", "2a", 0.1667, 0.1681, 0.8842], ["O", "2a", 0.1297, 0.6752, 0.0326], ["O", "2a", 0.188, 0.8742, 0.4319], ["Br", "2a", 0.4121, 0.5847, 0.8019]], "relaxed_in": "r²SCAN+rVV10", "starting_structure": "a measured one from the Crystallography Open Database"}, "values": {"filled_shells": {"C 2p": {"electrons_per_atom": 2.7, "centre_eV": -5.25, "lower_mark_eV": -9.2, "upper_mark_eV": -1.4}, "H 1s": {"electrons_per_atom": 0.7, "centre_eV": -5.77, "lower_mark_eV": -9.9, "upper_mark_eV": -2.9}, "O 2p": {"electrons_per_atom": 4.4, "centre_eV": -4.53, "lower_mark_eV": -8.3, "upper_mark_eV": -1.5}, "Br 4p": {"electrons_per_atom": 5.0, "centre_eV": -2.4, "lower_mark_eV": -5.4, "upper_mark_eV": -1.0}}, "shares_within_0.3_eV_of_the_valence_band_top_percent": {"C 2p": 58, "Br 4p": 19, "O 2p": 19, "H 1s": 3, "the rest": 1}, "shares_within_0.3_eV_of_the_conduction_band_bottom_percent": {"C 2p": 88, "O 2p": 1, "H 1s": 1, "the rest": 9}, "shares_of_the_highest_filled_state_percent": {"C 2p": 61, "Br 4p": 18, "O 2p": 18, "H 1s": 2, "the rest": 1}, "shares_of_the_lowest_empty_state_percent": {"C 2p": 87, "O 2p": 2, "the rest": 10}}, "ground_state": {"method": "r²SCAN+rVV10", "program": "our DFT code", "energy_above_hull_meV_per_atom": 280, "magnetic_order": "none"}, "run_times": {"this_property": ["Our DFT code, r²SCAN+rVV10 single point with density of states (46 atoms, 60 k-points, 396-point k-mesh for the density of states): 1.9 min on 16 vCPUs (AMD EPYC)."]}}